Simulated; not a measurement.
{"formula": "C16H12F5NO2", "space_group": "P2_1", "property": "spin–orbit splittings at the band edges", "method": {"name": "r²SCAN with spin–orbit coupling", "program": "dft", "known_error": "In our tests on 11 semiconductors with no atom heavier than tellurium, r²SCAN's split-off energies were typically 5% under the measured ones (in Carrier and Wei, arXiv:cond-mat/0403409), while its gaps are usually too narrow, and its spin splittings have had only one test against measurement (Sakano et al., arXiv:1205.3005)."}, "notes": ["The bands, and so the gap, were made self-consistent with spin–orbit coupling, with no atom moved.", "Coordinates of k are in the reciprocal axes of the conventional cell.", "The remaining notes are on the crystal's structure and ground state.", "In a crystal of molecules, the gap in r²SCAN+rVV10 was typically 35 to 45% narrower than by G₀W₀ in our tests."], "structure": {"cell": {"a": 4.701, "b": 10.259, "c": 14.524, "beta": 96.96}, "sites": [["C", "2a", -0.0106, 0, 0.2805], ["C", "2a", 0.0332, 0.1264, 0.4282], ["C", "2a", 0.0899, 0.1403, 0.9722], ["C", "2a", 0.0976, 0.116, 0.3369], ["C", "2a", 0.1194, 0.2133, 0.1367], ["C", "2a", 0.1304, 0.6671, 0.3944], ["C", "2a", 0.1385, 0.2297, 0.4841], ["C", "2a", 0.1579, 0.1466, 0.8821], ["C", "2a", 0.2152, 0.2221, 0.042], ["C", "2a", 0.2655, 0.2132, 0.3027], ["C", "2a", 0.318, 0.3221, 0.4503], ["C", "2a", 0.3549, 0.2385, 0.8598], ["C", "2a", 0.3813, 0.3156, 0.3597], ["C", "2a", 0.4085, 0.3146, 0.0173], ["C", "2a", 0.434, 0.9172, 0.6774], ["C", "2a", 0.4779, 0.3236, 0.9275], ["H", "2a", 0.0552, 0.4203, 0.6739], ["H", "2a", 0.0597, 0.5659, 0.3862], ["H", "2a", 0.0976, 0.5514, 0.5457], ["H", "2a", 0.1658, 0.7066, 0.3273], ["H", "2a", 0.1448, 0.9679, 0.2353], ["H", "2a", 0.2082, 0.523, 0.7643], ["H", "2a", 0.2335, 0.8753, 0.6952], ["H", "2a", 0.3294, 0.6718, 0.4417], ["H", "2a", 0.4074, 0.3994, 0.496], ["H", "2a", 0.3811, 0.9937, 0.6261], ["H", "2a", 0.4583, 0.4616, 0.2594], ["H", "2a", 0.4663, 0.7206, 0.8041], ["O", "2a", 0.0839, 0.2473, 0.5729], ["O", "2a", 0.1385, 0.7071, 0.8569], ["N", "2a", 0.326, 0.2117, 0.2091], ["F", "2a", 0.0396, 0.0635, 0.8181], ["F", "2a", 0.0967, 0.5494, 1.0093], ["F", "2a", 0.3387, 0.9142, 0.0946], ["F", "2a", 0.4255, 0.2451, 0.774], ["F", "2a", 0.5244, 0.4014, 0.0788]], "relaxed_in": "r²SCAN+rVV10", "starting_structure": "a measured one from the Crystallography Open Database"}, "values": {"r²SCAN_gap_without_the_coupling_eV": 3.1, "r²SCAN_gap_with_the_coupling_eV": 3.1, "valence_top_at": "Γ", "conduction_bottom_at": "zone-boundary point k = (0, 0, 0.5)", "valence_spin_splitting_meV": 0, "valence_spin_splitting_coefficient_α_eV_Å": "under 0.05", "conduction_spin_splitting_meV": 0, "conduction_spin_splitting_coefficient_α_eV_Å": "under 0.05"}, "ground_state": {"method": "r²SCAN+rVV10", "program": "dft", "energy_above_hull_meV_per_atom": 332, "magnetic_order": "none"}, "notes_on_the_results": {"notes": ["Without the coupling, neither edge is a threefold level that lies clear of the other bands, so no split-off energy is given.", "Spins at the valence edge: the band's two branches lie within 1 meV of each other. Near Γ they have no splitting that is linear in k, or one with a coefficient under 0.05 eV Å.", "Spins at the conduction edge: the band's two branches lie within 1 meV of each other. Near the zone-boundary point k = (0, 0, 0.5) they have no splitting that is linear in k, or one with a coefficient under 0.05 eV Å.", "The remaining notes are on the crystal's structure and ground state.", "Its volume ends 6% smaller than in the measured structure from which it began. The calculation leaves out thermal and zero-point expansion."]}, "run_times": {"this_property": ["r²SCAN single point, 2 runs (72 atoms): 17 s (16 k-points) and 52 s (72 k-points) on 16 vCPUs (Intel Xeon).", "r²SCAN single point with band energies, 2 runs (72 atoms, 16 k-points): 24 s (bands at 10 k-points) and 66 s (bands at 55 k-points) on 16 vCPUs (Intel Xeon).", "r²SCAN+SOC single point with band energies (72 atoms, 16 k-points, with a search for the band edges over many further k-points): 5.8 min on 16 vCPUs (Intel Xeon).", "Together these used 2.2 vCPU-hours."]}}